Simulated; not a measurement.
{"formula": "Ca", "space_group": "Fm-3m", "property": "relaxed structure and ground state", "method": {"name": "BEEF-vdW", "program": "VASP 6.6.1", "in_general": "The crystal is relaxed with density functional theory in VASP, a plane-wave PAW code, using BEEF-vdW, a nonlocal van der Waals functional that was trained on molecules, solids and surfaces, with spin. DFT starts from a learned potential's guess (PET-MAD or PET-OMat) where that lies near the starting structure, and from the starting structure too where the guess goes far. A few collinear magnetic orders are tried wherever a moment survives, and the relaxation keeps the starting symmetry unless such an order lowers it. All this is at 0 K, for perfectly ordered crystals, without zero-point energy, spin–orbit coupling or a Hubbard U. VASP gives the energies, forces and stresses, and our own optimiser moves the atoms and the cell, with the stress corrected for the finite cutoff."}, "structure": {"cell": {"a": 5.563}, "sites": [["Ca", "4a", 0, 0, 0]], "relaxed_in": "BEEF-vdW", "starting_structure": "a measured one from the Crystallography Open Database", "before_relaxation": {"space_group": "Fm-3m", "cell": {"a": 5.588}, "sites": [["Ca", "4a", 0, 0, 0]]}}, "values": {"volume_Å3_per_atom": 43.04, "density_g_per_cm3": 1.55, "formation_energy_eV_per_atom": 0.0, "band_gap_eV": 0.0, "magnetic_order": "none"}, "measured": ["Measured at 299 K: a = 5.588 Å (Bernstein and Smith, Acta Crystallographica, 1959; COD 9011033). The relaxed volume is 1.3% smaller."], "notes_on_the_results": {"notes": ["Relaxed Ca: space group Fm-3m, 1 atom in the primitive cell, 43.04 Å³ per atom, 1.55 g/cm³", "Neighbours: Ca has 12 Ca at 3.93 Å [cuboctahedron].", "Formation energy: 0.000 eV per atom, from fcc Ca (space group Fm-3m).", "Magnetism: no moments survive from a start with parallel spins. The first, coarse run had moments, which died in the relaxation.", "Band gap (BEEF-vdW): none, so it is a metal. The density of states at the Fermi level, averaged over about 0.1 eV, is 1.43 per eV per atom."]}, "run_times": {"this_calculation": ["VASP, BEEF-vdW single point (1 atom, 5×5×5 k-mesh, spin-polarised, light settings): 12 s on 16 vCPUs (AMD EPYC).", "The learned potential PET-OMat, finite-difference Hessian to precondition DFT's relaxation, 3 runs (1 atom): 8 to 10 s each on 4 vCPUs (AMD EPYC), summing to 26 s.", "VASP, BEEF-vdW relaxation, 3 runs (1 atom, 3 steps): from 38 s (14×14×14 k-mesh) to 65 s (1,024 k-points, spin-polarised) on 16 vCPUs, summing to 2.8 min.", "VASP, BEEF-vdW single point with band energies (1 atom, 1,024 k-points, bands at 108 k-points): 14 s on 16 vCPUs (Intel Xeon).", "Together these used 53 vCPU-minutes."]}}